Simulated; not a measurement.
{"formula": "CaMoO4", "space_group": "I4_1/amd", "property": "surface energy and band edges", "of": {"face": "(1 0 1)", "termination": "Ca, with 2 O at 0.41 Å beneath it as cut"}, "method": {"name": "r²SCAN on a slab, with HSE06 for the band edges that are marked so", "program": "dft", "known_error": "In our tests on ten faces, ionisation energies were on average 0.4 eV off in HSE06 and 0.8 in r²SCAN, and up to 1.1 and 1.7 too low (MgO), and seven faces' affinities 0.3 and 0.4 eV off on average, and up to 0.9 and 1.2; the surface energy is untested."}, "notes": ["The band edges are the crystal's own, and leave out the face's states in the gap.", "The cut breaks 16.5 Ca–O (2.36 to 2.61 Å) bonds per nm², for the two new faces together.", "The slab is bare and stoichiometric. A learned potential (PET-OMat) chose its cut and starting positions, from which r²SCAN relaxed it, with its middle held. A reconstruction may have been missed.", "The remaining notes are on the crystal's structure and ground state.", "In a wide-gap oxide of Ti, V, Nb, Ta, Mo or W, the gap in r²SCAN is typically 0 to 15% below the measured edge of absorption, by our tests."], "caution": "The crystal's structure or ground state is in some doubt; see the notes after the results.", "structure": {"origin_choice": 2, "cell": {"a": 7.358, "c": 6.599}, "sites": [["Ca", "4a", 0, 0.75, 0.125], ["Mo", "4b", 0, 0.25, 0.375], ["O", "16h", 0, 0.0615, 0.2095]], "relaxed_in": "r²SCAN", "starting_structure": "a guess, made by putting other elements into another crystal's structure, and relaxing or resizing it with learned potentials", "slab": {"atoms": 60, "thickness_A": 24.6, "surface_cell": {"a": 6.16, "b": 6.16, "gamma": 106.7}}}, "values": {"surface_energy_J_per_m2": 0.54, "ionisation_energy_eV": 6.66, "electron_affinity_eV": 2.45, "ionisation_energy_hse06_eV": 7.4, "electron_affinity_hse06_eV": 2.12, "gap_at_face_eV": 4.05, "filled_surface_states_above_valence_top_eV": 0.15, "tensile_surface_stress_averaged_over_directions_N_per_m": 0.0, "outer_atoms_move_out_from_slab_middle_A": {"Ca": -0.36}}, "ground_state": {"method": "r²SCAN", "program": "dft", "energy_above_hull_meV_per_atom": 43, "magnetic_order": "none"}, "notes_on_the_results": {"notes": ["Another cut of this face gives 0.66 J/m².", "The remaining notes are on the crystal's structure and ground state.", "The crystal lies 43 meV per atom above another structure of this formula, a measured one (COD 1570754) in space group I4_1/a."]}, "run_times": {"this_property": ["The learned potential PET-OMat, first guess at the structure, which DFT may not use (12 atoms): 8 s on 4 vCPUs (AMD EPYC).", "The learned potential PET-OMat, screening and relaxations of candidate slabs, 3 runs (at most 128 atoms): from 74 s (1 face) to 10 min (13 faces) on 16 vCPUs (AMD EPYC), summing to 13 min.", "r²SCAN relaxation in a fixed cell, 8 runs (9 k-points, cell with vacuum): from 13 s (24 atoms, 6 steps) to 28 s (60 atoms, 6 steps) on 16 vCPUs (AMD EPYC), summing to 2.3 min.", "r²SCAN single point, 9 runs: from 10 s (12 atoms, 80 k-points) to 28 s (36 atoms, 12 k-points, cell with vacuum) on 4 vCPUs (AMD EPYC), summing to 2.6 min.", "r²SCAN single point, 6 runs (cell with vacuum): from 14 s (36 atoms, 16 k-points) to 30 s (60 atoms, 16 k-points) on 16 vCPUs (AMD EPYC), summing to 1.9 min.", "r²SCAN single point with band energies, 4 runs (cell with vacuum): from 31 s (60 atoms, 12 k-points, bands at 16 k-points) to 52 s (60 atoms, 16 k-points, bands at 13 k-points) on 16 vCPUs (AMD EPYC), summing to 2.6 min.", "r²SCAN single point with band energies, 2 runs (12 atoms, bands at 1 k-point): 6 s (3×3×3 k-mesh) and 6 s (45 k-points) on 4 vCPUs (AMD EPYC).", "HSE06 single point, 5 runs: from 7 s (12 atoms, 3×3×3 k-mesh) to 30 s (36 atoms, 4 k-points, cell with vacuum) on 16 vCPUs (AMD EPYC), summing to 1.8 min.", "Together these used 6.1 vCPU-hours.", "These runs were for 4 cuts of its faces together."]}}